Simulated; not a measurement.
{"formula": "TlBiP2Se6", "space_group": "P2_1/c", "property": "refractive index and optical absorption", "method": {"name": "r²SCAN with spin–orbit coupling, by independent particles, with the shift that would give HSE06's gap without the coupling, and without excitons, local fields or phonons", "program": "dft", "known_error": "In our tests it missed 15 measured gaps of compounds of Tl, Pb or Bi by 0.4 eV on average, mostly too low, and eight refractive indices were 4% too high."}, "notes": ["Each transition is smeared by 0.1 eV, which limits how well an onset is placed.", "Local fields, which are strong in a molecule or a molecular ion, would lower the index most along its bonds, and can halve the birefringence.", "The remaining notes are on the crystal's structure and ground state.", "Without spin–orbit coupling, the gap in r²SCAN+rVV10 of a compound of Pb, Bi or Po can be far wider than the real one, as it is in PbTe and Bi₂Te₃.", "With spin–orbit coupling a gap in r²SCAN+rVV10 is usually too narrow, so it needn't be nearer the real one than the gap without."], "caution": "The crystal's structure or ground state is in some doubt; see the notes after the results.", "values": {"refractive_index_at_long_wavelengths": 3.17, "electronic_permittivity": 10.0, "refractive_index_at_589_nm": 3.86, "refractive_index_at_589_nm_by_polarisation": {"at 39° from a": 3.74, "at 15° from c": 3.83, "along b": 4.02}, "birefringence_at_long_wavelengths": 0.105, "birefringence_at_589_nm": 0.278, "abbe_number": null, "onset_of_direct_absorption_at_1_per_μm_eV": 1.58, "onset_above_band_gap_eV": 0.14, "onset_of_direct_absorption_at_10_per_μm_eV": 1.99, "direct_absorption_at_589_nm_per_μm": 14, "efficiency_of_an_ideal_solar_cell_0.5_μm_thick_by_direct_absorption_percent": 28.0}, "structure": {"cell": {"a": 12.585, "b": 7.513, "c": 12.343, "beta": 113.65}, "sites": [["Tl", "4e", 0.0768, 0.0766, 0.3466], ["Bi", "4e", 0.3793, 0.6443, 0.6582], ["P", "4e", 0.2624, 0.5932, 0.306], ["P", "4e", 0.2617, 0.1296, 0.6835], ["Se", "4e", 0.0879, 0.2338, 0.6001], ["Se", "4e", 0.1627, 0.6953, 0.6839], ["Se", "4e", 0.1911, 0.0075, 0.9274], ["Se", "4e", 0.3294, 0.0063, 0.5604], ["Se", "4e", 0.3862, 0.1812, 0.3068], ["Se", "4e", 0.444, 0.6886, 0.3866]], "relaxed_in": "r²SCAN+rVV10", "starting_structure": "a measured one from the Crystallography Open Database"}, "ground_state": {"method": "r²SCAN+rVV10", "program": "dft", "energy_above_hull_meV_per_atom": 0, "magnetic_order": "none"}, "notes_on_the_results": {"notes": ["Every transition is moved up by 0.33 eV, which without the coupling would make the least direct gap 1.87 eV, as in HSE06. The coupling narrows r²SCAN's least direct gap by 0.37 eV, to 1.17 eV, which the shift makes 1.50 eV. It narrows r²SCAN's band gap by 0.38 eV, and the same change turns the 1.82 eV in HSE06 into 1.44 eV.", "The polarisations' onsets lie close together: their spread, from where one reaches 1 per μm to where all do, is 0.07 eV.", "Up to 9 eV, the mean ε₂, smoothed by 0.1 eV, has a peak of 12 at 3.9 eV.", "Light of 589 nm lies above the direct gap, so the index there is the real part of a complex one, which we haven't tested and which can change fast with the wavelength. The mean index doesn't rise from 656 nm to 486, where it is 3.82 and 3.67, so it has no Abbe number.", "Sunlight (AM1.5G) offers 31.2 mA/cm² above the band gap of 1.44 eV, of which a film 500 nm thick on a mirror, with no reflection at its front, absorbs 26.7 by direct transitions. With only the radiative loss of a perfect absorber with that gap, a film's efficiency would be 28.0%.", "Without the coupling, by the same functional and shift, absorption would reach 1 per μm at 2.08 eV, which is 0.26 eV above its band gap of 1.82 eV; the spread between polarisations would be 0.13 eV; at 589 nm the absorption would be 1.2 per μm and the index 3.64; a film's efficiency would be 19.3%.", "The remaining notes are on the crystal's structure and ground state.", "The ground state's band edges weren't searched for again with spin–orbit coupling, so its gap with that may be too wide."]}, "run_times": {"this_property": ["r²SCAN single point, 2 runs (40 atoms): 23 s (45 k-points) and 26 s (12 k-points) on 16 vCPUs (Intel Xeon).", "r²SCAN single point with band energies, 4 runs (40 atoms, 12 k-points): from 25 s (bands at 30 k-points) to 56 s (bands at 58 k-points) on 16 vCPUs, summing to 2.9 min.", "HSE06 single point with band energies (40 atoms, 9 k-points, bands at 10 k-points): 94 s on 32 vCPUs (AMD EPYC).", "r²SCAN+SOC single point with band energies (40 atoms, 12 k-points, with a search for the band edges over many further k-points): 1.7 min on 16 vCPUs (AMD EPYC).", "r²SCAN+SOC single point with independent-particle optics (40 atoms, 12 k-points, 96-point k-mesh for the optics, 918 bands): 20 min on 16 vCPUs (Intel Xeon).", "r²SCAN single point with independent-particle optics, 2 runs (40 atoms, 459 bands): 99 s (16 k-points, k·p interpolation between the k-points) and 2.4 min (12 k-points, 96-point k-mesh for the optics) on 16 vCPUs (AMD EPYC).", "Together these used 8.7 vCPU-hours."]}}